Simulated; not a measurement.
{"formula": "Cu4HfSe4", "space_group": "I-42m", "property": "refractive index and optical absorption", "method": {"name": "r²SCAN by independent particles, moved to HSE06's gap, without excitons, local fields, phonons or spin–orbit coupling", "program": "dft", "known_error": "In our tests on 54 crystals with direct gaps over 1.2 eV, it missed the refractive index measured below the gap by 3% on average, while Abbe numbers were about a quarter too high, and absorption near the edge was often only half the measured."}, "notes": ["The onsets share the error of HSE06's gap. In our tests on nine compounds of Cu with an early transition metal, HSE06 was usually too wide, by 0.3 eV on average, and in two such oxides of Ag it was within 0.25.", "The remaining notes are on the crystal's structure and ground state.", "r²SCAN puts Cu's and Ag's filled d levels too high, so such a compound's gap is typically 0.6 to 1.1 eV too narrow, and can close."], "structure": {"cell": {"a": 5.704, "c": 11.436}, "sites": [["Cu", "4c", 0, 0.5, 0], ["Cu", "4e", 0, 0, 0.2449], ["Hf", "2a", 0, 0, 0], ["Se", "8i", 0.2446, 0.2446, 0.3729]], "relaxed_in": "r²SCAN", "starting_structure": "a calculated one from the Alexandria database"}, "values": {"refractive_index_at_long_wavelengths": 2.74, "electronic_permittivity": 7.53, "refractive_index_at_589_nm": 3.01, "refractive_index_at_589_nm_by_polarisation": {"across c": 3.01, "along c": 3.02}, "birefringence_at_long_wavelengths": 0.013, "birefringence_at_589_nm": 0.012, "abbe_number": null, "onset_of_direct_absorption_at_1_per_μm_eV": 2.46, "onset_above_band_gap_eV": 0.03, "onset_of_direct_absorption_at_10_per_μm_eV": 3.24, "direct_absorption_at_589_nm_per_μm": 0, "efficiency_of_an_ideal_solar_cell_0.5_μm_thick_by_direct_absorption_percent": 12.8}, "ground_state": {"method": "r²SCAN", "program": "dft", "energy_above_hull_meV_per_atom": 48, "magnetic_order": "none"}, "notes_on_the_results": {"notes": ["Every transition is moved up by 0.90 eV, which makes the least direct gap 2.44 eV, as in HSE06. That is also its band gap.", "The transition across r²SCAN's least direct gap, at Γ, is allowed: its Kane energy 2|p|²/m is 2.55 eV, as a mean over polarisations (3.8 across c and 0.00 along c). That is summed over the 2 transitions within about 0.03 eV of the lowest. Another strong transition lies only 0.11 eV higher, and isn't counted.", "Some polarisation reaches 1 per μm at 2.45 eV, and at 2.56 eV all of them do, a spread of 0.11 eV. By axis, it is first reached at 2.45 eV across c and 2.56 eV along c.", "Up to 9 eV, the mean ε₂, smoothed, has peaks of 15 at 4.2 eV and 7.9 at 7.1 eV.", "The mean index rises by 0.3202 from 656 to 486 nm, for an Abbe number of 6.3, which doesn't count, since the crystal absorbs at or near those wavelengths.", "Sunlight (AM1.5G) offers 7.0 mA/cm² above the band gap of 2.44 eV, of which a film 500 nm thick on a mirror, with no reflection at its front, absorbs 6.5. With only the radiative loss of a perfect absorber with that gap, a film's efficiency would be 12.8%."]}, "run_times": {"this_property": ["HSE06 single point with band energies (9 atoms, 75 k-points, bands at 5 k-points): 46 s on 16 vCPUs (AMD EPYC).", "r²SCAN single point with independent-particle optics, 2 runs (9 atoms, 5×5×5 k-mesh): 27 s (1 k-point for the optics, 21 empty bands) and 3.3 min (41 empty bands) on 4 vCPUs (AMD EPYC).", "Together these used 27 vCPU-minutes."]}}